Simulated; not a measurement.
{"formula": "SiS2", "space_group": "Pna2_1", "property": "spin–orbit splittings at the band edges", "method": {"name": "r²SCAN with spin–orbit coupling", "program": "dft", "known_error": "In our tests on 11 semiconductors with no atom heavier than tellurium, r²SCAN's split-off energies were typically 5% under the measured ones (in Carrier and Wei, arXiv:cond-mat/0403409), while its gaps are usually too narrow, and its spin splittings have had only one test against measurement (Sakano et al., arXiv:1205.3005)."}, "notes": ["The bands, and so the gap, were made self-consistent with spin–orbit coupling, with no atom moved.", "Coordinates of k are in the reciprocal axes of the conventional cell.", "The remaining notes are on the crystal's structure and ground state.", "The gap in r²SCAN is typically 20 to 30% too narrow, by our tests."], "caution": "The crystal's structure or ground state is in some doubt; see the notes after the results.", "values": {"r²SCAN_gap_without_the_coupling_eV": 3.51, "r²SCAN_gap_with_the_coupling_eV": 3.5, "valence_top_at": "zone-boundary point k = (0, 0.5, 0.5)", "conduction_bottom_at": "near k = (0.08, 0, 0.35)", "valence_spin_splitting_meV": 0, "valence_spin_splitting_coefficient_α_eV_Å": "under 0.05", "conduction_spin_splitting_meV": 0}, "structure": {"cell": {"a": 5.886, "b": 7.792, "c": 5.796}, "sites": [["Si", "4a", 0.0685, 0.1247, 0], ["S", "4a", 0.0473, 0.1152, 0.3699], ["S", "4a", 0.0858, 0.6432, 0.385]], "relaxed_in": "r²SCAN", "starting_structure": "a calculated one from the Open Quantum Materials Database"}, "ground_state": {"method": "r²SCAN", "program": "dft", "energy_above_hull_meV_per_atom": 49, "magnetic_order": "none"}, "notes_on_the_results": {"notes": ["Without the coupling, neither edge is a threefold level that lies clear of the other bands, so no split-off energy is given.", "Spins at the valence edge: the band's two branches lie within 1 meV of each other. Near the zone-boundary point k = (0, 0.5, 0.5) they have no splitting that is linear in k, or one with a coefficient under 0.05 eV Å.", "Spins at the conduction edge: the band's two branches lie within 1 meV of each other. The edge lies 0.181 Å⁻¹ from the zone-boundary point k = (0, 0, 0.5), where time reversal makes them meet, and 297 meV lower than the band there. That is more than the splitting, so the edge has been moved by something else, and no linear coefficient describes it.", "The remaining notes are on the crystal's structure and ground state.", "The crystal lies 49 meV per atom above another structure of this formula, one built by analogy with a form of GeS₂, in space group P2_1/c, whose strongest bonds, judged by their lengths, form layers.", "Another structure of this formula, a measured one (COD 1010272) in space group Ibam, whose strongest bonds, judged by their lengths, form chains, lies 48 meV per atom below the crystal."]}, "run_times": {"this_property": ["r²SCAN+SOC single point with band energies (12 atoms, 36 k-points, with a search for the band edges over many further k-points): 30 s on 16 vCPUs (AMD EPYC)."]}}